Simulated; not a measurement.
{"formula": "GeSe2", "space_group": "P2_1/c", "property": "point defect", "of": {"defect": "interstitial Se"}, "method": {"name": "r²SCAN+rVV10 supercell at one k-point, searched from several starting structures in PBEsol, corrected for its size, and set against HSE06's band edges, with the energies of the states that are stable or nearly so from a larger supercell of 192 atoms", "program": "VASP 6.6.1, with our DFT code for the band edges and the permittivity, and pydefect 0.10.1 for the correction", "known_error": "This sort of defect wasn't checked systematically, but donors' levels deeper than 0.1 eV were 0.4 eV from measured ones on average, and anion vacancies' 0.6 eV; formation energies were 0.5 eV off for Schottky and Frenkel pairs, nearly all in halides, and a like calculation of neutral oxygen vacancies was 0.8 eV off; those tests had no larger supercell."}, "notes": ["Charges from +2 to −2 were calculated, in a supercell of 96 atoms whose images lie 13.7 Å apart. There, at one mean-value k-point, away from Γ, VASP relaxed 104 defect structures with PBEsol, and then, with r²SCAN+rVV10, the best at each charge that the defect held. A relaxation stops, often at its first step in the second functional, once it is predicted to gain under 4 meV more in the first or 8 meV in the second, and that gain is counted. One that runs out of steps may have up to 50 meV left. The size correction (after Kumagai and Oba) uses a static permittivity of 5.4 to 9.5 by axis.", "The remaining notes are on the crystal's structure and ground state.", "A real form can lie above another if it is made at high pressure or temperature. DFT can also misrank two forms, as r²SCAN puts rutile above anatase, and hcp Co above bcc.", "The gap in r²SCAN+rVV10 is typically 20 to 30% too narrow, by our tests."], "caution": "Some of these results are doubtful; see the notes after them.", "structure": {"cell": {"a": 7.035, "b": 16.937, "c": 11.844, "beta": 90.84}, "sites": [["Ge", "4e", 0.1708, 0.1492, 0.2772], ["Ge", "4e", 0.1592, 0.5005, 0.2994], ["Ge", "4e", 0.342, 0.1537, 0.7216], ["Ge", "4e", 0.326, 0.6903, 0.2269], ["Se", "4e", 0.0824, 0.6605, 0.0948], ["Se", "4e", 0.1585, 0.2449, 0.1334], ["Se", "4e", 0.174, 0.0223, 0.1927], ["Se", "4e", 0.2296, 0.116, 0.9019], ["Se", "4e", 0.2774, 0.0358, 0.6195], ["Se", "4e", 0.326, 0.6775, 0.791], ["Se", "4e", 0.3278, 0.6071, 0.3863], ["Se", "4e", 0.4259, 0.1705, 0.4034]], "relaxed_in": "r²SCAN+rVV10", "starting_structure": "a calculated one from the Materials Project"}, "values": {"host_band_gap_eV": 2.44, "stable_charges": [2, 0, -2], "further_charges_may_be_stable": true, "transition_levels": [{"charges": "+2/0", "above_valence_band_eV": 0.28, "below_conduction_band_eV": 2.16}, {"charges": "0/-2", "above_valence_band_eV": 2.4, "below_conduction_band_eV": 0.04}], "formation_energy_with_fermi_level_at_valence_band_top_eV": {"+2": 0.1, "+1": 0.38, "0": 0.65, "-1": 3.07, "-2": 5.46}, "formation_energy_with_fermi_level_in_mid_gap_eV": 0.65, "growth_for_these_energies": {"favours_the_defect": "most", "chemical_potentials_from_elements_at_0_K_eV": {"Se": -0.02}, "in_equilibrium_with": ["solid Ge₄Se₉ from the Materials Project"]}, "opposite_growth": {"chemical_potentials_from_elements_at_0_K_eV": {"Se": -0.39}, "in_equilibrium_with": ["solid GeSe from Alexandria"], "adds_to_formation_energy_eV": 0.37}, "capture_of_a_carrier": {"charge_before": 2, "captures": "electron", "zero_phonon_line_eV": 2.16, "relaxation_energy_eV": 0.77, "mean_phonon_energy_meV": null, "huang_rhys_factor": null, "classical_barrier_to_nonradiative_capture_eV": null, "emission_peak_if_radiative_eV": 1.39, "emission_width_at_300_K_eV": 0.47}}, "ground_state": {"method": "r²SCAN+rVV10", "program": "our DFT code", "energy_above_hull_meV_per_atom": 9, "magnetic_order": "none"}, "notes_on_the_results": {"notes": ["Aligned by the mean electrostatic potential, HSE06's valence-band top lies 0.29 eV below r²SCAN+rVV10's, and its conduction-band bottom 0.29 eV above r²SCAN+rVV10's, whose gap is 1.86 eV with the supercell's settings. Unless it is said below, a deep level stays put while those edges move, so its depth changes by that edge's shift.", "With r²SCAN+rVV10, VASP also relaxed the states that are stable or nearly so in a larger supercell, of 192 atoms whose images lie 18.3 Å apart, and corrected them likewise. That changed their energies by −0.02 eV at +2, −0.01 eV at +1, −0.03 eV at 0, −0.09 eV at −1 and +0.02 eV at −2. The results include those changes, while the structures, the relaxation that follows a capture and any other state's energy are the first cell's. Counting from the valence-band top, the first cell alone gave (+2/+1) at 0.27 eV; (+1/0) at 0.29 eV; (0/−2) at 2.38 eV.", "The level (+2/0) takes more than one electron at once, but there the charge +1 lies 0.00 eV higher, so near that a negative U isn't shown. The level (0/−2) takes more than one electron at once, but there the charge −1 lies 0.02 eV higher, so near that a negative U isn't shown.", "At a charge of −2, it has 2 Se at 2.37 to 2.51 Å, and 2 Se atoms have moved 1.1 to 1.2 Å off their sites. At a charge of 0, it has 1 Se at 2.29 Å and 1 Ge at 2.38 Å, and one Se atom has moved 0.9 Å away from it. At a charge of +2, it has 4 Se at 2.66 to 2.71 Å.", "From its element at 0 K, whatever else that would form, it costs 0.02 eV less.", "At a charge of +2 the defect can capture an electron from the conduction-band bottom, which frees 2.16 eV. The atoms then rearrange, by 30.9 amu^½ Å in mass-weighted distance, and give 0.77 eV to phonons, so the emission peaks at 1.39 eV. Of that relaxation, 0.07 eV is the correction for the cell's size, mostly for the ions' polarisation beyond it. The motion and its forces are only those within the cell. An atom moves by 1.5 Å or more, so that distance is too long if a like site lies nearer. By the forces that set off that motion, the phonons' mean energy is 13 meV, and so the Huang–Rhys factor is 59. That makes the band 0.23 eV wide at half its height in the cold, and 0.47 eV at 300 K. The two states' parabolas cross 0.63 eV up, which is the classical barrier to capture without light. Any error in HSE06's gap passes into these energies. This capture is at the level (+2/+1), 0.28 eV above the valence-band top and 2.16 eV below the conduction-band bottom. That isn't among the levels above, since the state at a charge of +1 misses being stable by 0.00 eV where it comes nearest. In that state, with one unpaired electron and 57% of the atoms' spin on three Se, it has 1 Se at 2.33 Å and 1 Ge at 2.43 Å, and one Se atom has moved 1.1 Å away from it. One pair of parabolas doesn't describe so long a move, so the phonons' energy, the Huang–Rhys factor and the barrier can't be trusted. In our tests in GaN, this method's emission peaks were 0.15 to 0.9 eV too low.", "At a charge of −2 at least one starting structure didn't settle, or rearranged the whole cell, and is left out. That near the valence-band top, and at so high a charge, (+2/0) may not lie in the gap at all, given the error of the correction for the cell's size. That near the conduction-band bottom, and at so high a charge, (0/−2) may not lie in the gap at all, given the error of the correction for the cell's size. Not every starting structure settled in the search for a distortion that traps a hole at a charge of −2, so a lower state at a charge of −1 may have been missed.", "The level (+2/0) lies inside r²SCAN's own valence band, and would leave the gap if it moved with that edge to HSE06's. The level (0/−2) lies inside r²SCAN's own conduction band, and would leave the gap if it moved with that edge to HSE06's. Each charge's spin was chosen in PBEsol, at a k-point that splits degenerate levels, so a higher one may be the true one. Only its likeliest places were calculated, so a lower one may have been missed. Only the nearest neighbours are listed, so longer bonds may be left out. HSE06 often makes so wide a gap too narrow, by a few tenths of an eV or, in the widest, by over 2 eV, so levels may lie further from one edge or both than is given, and one just inside the true gap may be missed. The edges' error also passes into the formation energies of charged states, and of those with a shallow or localised carrier.", "The remaining notes are on the crystal's structure and ground state.", "The crystal lies 9 meV per atom above another structure of this formula, one from the Materials Project in space group I-42d, whose strongest bonds, judged by their lengths, form a three-dimensional network."]}, "run_times": {"this_property": ["Our DFT code, r²SCAN single point (48 atoms, 8 k-points): 43 s on 4 vCPUs (AMD EPYC 9R45).", "Our DFT code, r²SCAN single point (48 atoms, 36 k-points): 36 s on 16 vCPUs (AMD EPYC).", "Our DFT code, r²SCAN single point with band energies, 4 runs (48 atoms): from 37 s (8 k-points, bands at 10 k-points) to 62 s (8 k-points, bands at 27 k-points) on 16 vCPUs (Intel Xeon), summing to 3.1 min.", "Our DFT code, HSE06 single point with band energies (48 atoms, 4 k-points, bands at 2 k-points): 50 min on 32 vCPUs (AMD EPYC).", "Our DFT code, r²SCAN DFPT Γ-point phonons, permittivity and Born charges with their ground state (48 atoms, 12 k-points, 30-point k-mesh for the density and further k-points of its own for the field's response): 30 min on 16 vCPUs (Intel Xeon).", "pydefect, finite-size charge corrections, 88 runs: 2 to 7 s each on 4 vCPUs, summing to 3.3 min.", "Its runs, timed or not, include those on the perfect crystal, and any on an element, but not those behind its hull of competing phases."]}}